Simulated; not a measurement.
{"formula": "InTe", "space_group": "R-3m", "property": "Seebeck coefficient against doping and temperature", "of": {"carriers": "holes"}, "method": {"name": "Boltzmann equation at a constant relaxation time, on HSE06's bands with spin–orbit coupling, as our own script fitted them to its levels and r²SCAN's", "program": "The DFT code and BoltzTraP2 26.3.1", "known_error": "In our tests on 16 doped crystals with gaps under 1 eV in r²SCAN, it missed 66 measured coefficients by 20 μV/K in the median, and nine in ten by under 70. Our checks add no k-points between the lines that a note describes, so a value can occasionally be off by several times what they show, above all where many bands cross near an edge, as in a supercell."}, "notes": ["Each mass is that of one parabolic band with as many holes and the same conductivity or Seebeck coefficient. Those are of the holes alone, and count the undoped crystal's own among them.", "The values without an axis are for grains of all orientations side by side.", "While one sign of carrier conducts, the coefficient depends on how the relaxation time changes with energy, and not on its length. The second set of values has scattering in proportion to the density of states, which in doped crystals missed measurements by more, nearly always falling short, and sometimes had the wrong sign.", "The highest power factor is sought among the dopings of 10¹⁷ to 10²¹ per cm³ that give the coefficient the carriers' own sign, and leave the Fermi level within 0.5 eV of the gap.", "Doping only moves the Fermi level in the static crystal's bands, which is crude at 10²¹ per cm³. Phonon drag and polarons are left out, and whether the crystal can be so doped or so heated isn't calculated.", "The remaining notes are on the crystal's structure and ground state.", "Without spin–orbit coupling, a narrow gap in r²SCAN+rVV10 of a compound of Sb, Te, Hg or Tl can be too wide as well as too narrow."], "caution": "Some of these results are doubtful; see the notes after them.", "structure": {"cell": {"a": 4.317, "c": 26.71}, "sites": [["In", "6c", 0, 0, 0.052], ["Te", "6c", 0, 0, 0.2298]], "relaxed_in": "r²SCAN+rVV10", "starting_structure": "a calculated one from the Alexandria database"}, "values": {"net_doping_per_cm3": [1e+18, 1e+19, 1e+20, 1e+21], "seebeck_coefficient_microvolt_per_K": {"300 K": [348, 168, 54, null], "600 K": [450, 258, 103, null], "900 K": [444, 315, 144, null]}, "seebeck_coefficient_with_scattering_by_density_of_states_microvolt_per_K": {"300 K": [288, 112, 25, null], "600 K": [384, 194, 55, null], "900 K": [410, 248, 86, null]}, "seebeck_coefficient_by_axis_microvolt_per_K": {"a": {"300 K": [356, 177, 67, null], "600 K": [469, 278, 123, null], "900 K": [387, 340, 168, null]}, "c": {"300 K": [347, 165, 50, null], "600 K": [444, 252, 95, null], "900 K": [465, 306, 133, null]}}, "conductivity_over_relaxation_time_1e18_per_ohm_m_s": {"300 K": [0.12, 1.1, 8.5, null], "600 K": [0.1, 0.99, 8.1, null], "900 K": [0.097, 0.87, 7.6, null]}, "conductivity_over_relaxation_time_by_axis_1e18_per_ohm_m_s": {"a": {"300 K": [0.039, 0.37, 3.4, null], "600 K": [0.036, 0.35, 3.4, null], "900 K": [0.04, 0.34, 3.4, null]}, "c": {"300 K": [0.29, 2.7, 19, null], "600 K": [0.24, 2.3, 18, null], "900 K": [0.21, 1.9, 16, null]}}, "undoped_seebeck_coefficient_microvolt_per_K": {"600 K": -66, "900 K": -84}, "undoped_seebeck_coefficient_with_scattering_by_density_of_states_microvolt_per_K": {"600 K": 260, "900 K": 136}, "undoped_seebeck_coefficient_by_axis_microvolt_per_K": {"a": {"600 K": -468, "900 K": -348}, "c": {"600 K": 236, "900 K": 134}}, "undoped_conductivity_over_relaxation_time_1e18_per_ohm_m_s": {"600 K": 0.0015, "900 K": 0.042}, "undoped_conductivity_over_relaxation_time_by_axis_1e18_per_ohm_m_s": {"a": {"600 K": 0.001, "900 K": 0.028}, "c": {"600 K": 0.0027, "900 K": 0.068}}, "undoped_carriers_of_each_sign_per_cm3": {"600 K": 7300000000000000.0, "900 K": 2.2e+17}, "fermi_level_below_the_valence_band_top_eV": {"300 K": [-0.04, 0.04, 0.19, null], "600 K": [-0.14, -0.01, 0.17, null], "900 K": [-0.27, -0.08, 0.15, null]}, "conductivity_mass_in_electron_masses": {"300 K": [0.23, 0.25, 0.33, null], "600 K": [0.28, 0.29, 0.35, null], "900 K": [0.32, 0.32, 0.37, null]}, "seebeck_mass_in_electron_masses": {"300 K": [0.32, 0.33, 0.4, null], "600 K": [0.36, 0.36, 0.4, null], "900 K": [0.38, 0.39, 0.41, null]}, "highest_power_factor_over_relaxation_time_1e10_W_per_m_K2_s": {"300 K": 3.3, "600 K": 9.0, "900 K": 16}, "doping_at_that_power_factor_per_cm3": {"300 K": 2e+19, "600 K": 5e+19, "900 K": 1e+20}, "seebeck_coefficient_at_that_power_factor_microvolt_per_K": {"300 K": 136, "600 K": 140, "900 K": 144}, "gap_of_these_bands_eV": 0.84}, "ground_state": {"method": "r²SCAN+rVV10", "program": "dft", "energy_above_hull_meV_per_atom": 0, "magnetic_order": "none"}, "notes_on_the_results": {"notes": ["The bands are r²SCAN's, corrected by a fit to HSE06's own levels at 53 k-points. Near the edges the fit misses a point that is left out of it by about 1 meV, on average.", "The bands have a gap of 0.84 eV, against a gap of 0.54 eV in r²SCAN with spin–orbit coupling.", "Within 0.3 eV of their top, the valence bands have maxima at the zone-boundary point k = (0, 0, 1.5) (one valley). Here k is in the reciprocal axes of the conventional cell. Valleys with a barrier of under 15 meV between them count as one. Where two bands cross, the interpolation can make the crossing look like a valley.", "The sums count the calculated bands' states within 1.2 eV of the band edges, with BoltzTraP2's limit on the Fermi function's argument (fd._FD_XMAX) set to 60. For the second set, our script finds the mean squared velocity at each energy in bins of 0.005 meV, on up to eight randomly shifted k-meshes.", "BoltzTraP2 interpolated the bands from 1,055 k-points that symmetry leaves distinct, and misses further points near the edges by about 1 meV. The crystal's lattice planes lie up to 8.9 Å apart, so each k-point near a band edge was put on a line of 16 across the zone, at right angles to those planes. As a check, the sums were repeated with lines of half as many, and with a Fourier series that is smoother from one line to the next, each time with other random shifts. That changes the given tables of Seebeck coefficients and conductivities by 1% or less, with a coefficient's size taken as at least 86 μV/K and at most 500.", "The undoped crystal's own electrons and holes change the coefficient by 10 μV/K or more up to 10¹⁸ per cm³ at 900 K, and the second set's often at heavier doping and lower temperature too. Those values hang on the gap, and on giving electrons and holes the same relaxation time.", "The undoped values hang on the gap, and the coefficient above all on the assumption that electrons and holes have the same relaxation time. At 600 and 900 K the two sets disagree even in its sign, so the bands alone don't settle it. At 600 K they hold only for a perfect crystal, since a real one's defects can outnumber so few carriers. At 300 K so few carriers cross the gap that they aren't given.", "A null Seebeck coefficient at one doping is where the Fermi level would lie over 0.5 eV beyond the gap, which wasn't calculated."]}, "run_times": {"this_property": ["r²SCAN single point, 2 runs (4 atoms): 5 s (81 k-points) and 7 s (338 k-points) on 4 vCPUs (AMD EPYC).", "r²SCAN single point with band energies, 2 runs (4 atoms, 196 k-points): 7 s (bands at 9 k-points) and 9 s (bands at 88 k-points) on 4 vCPUs (AMD EPYC).", "r²SCAN+SOC single point with band energies, 3 runs (4 atoms, 196 k-points): from 8 s (bands at 42 k-points) to 12 s (bands at 89 k-points) on 16 vCPUs (AMD EPYC), summing to 29 s.", "r²SCAN+SOC single point with band energies, 3 runs (4 atoms, 196 k-points): from 11 s (bands at 3 k-points) to 14 s (bands at 8 k-points) on 4 vCPUs, summing to 38 s.", "Gaussian-process model of a hybrid's correction to the bands, 3 runs: 1 s each on 4 vCPUs (Intel Xeon), summing to 3 s.", "HSE06+SOC single point with band energies, 2 runs (4 atoms, 49 k-points, light settings): 57 s (bands at 25 k-points) and 59 s (bands at 20 k-points) on 16 vCPUs (AMD EPYC).", "r²SCAN+SOC single point with band energies, 4 runs (4 atoms, 196 k-points, bands at 222 k-points): 16 to 19 s each on 16 vCPUs (Intel Xeon), summing to 70 s.", "BoltzTraP2, band interpolation and Boltzmann transport, 3 runs (4 atoms, 5 bands): from 23 s to 47 s (both of those: 1,055 irreducible k-points) on 4 vCPUs (Intel Xeon), summing to 1.7 min.", "BoltzTraP2, band interpolation and search for valleys (4 atoms, 5 bands, 173 irreducible k-points): 8 s on 4 vCPUs (Intel Xeon).", "Together these used 69 vCPU-minutes."]}}